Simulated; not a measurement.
{"material": "TiBe", "space_group": "Pm-3m (221)", "method": "Plane-wave PAW DFT in our DFT code, on a perfect, fully ordered crystal, which may really be disordered, or stable only at another pressure or temperature. The main method, r²SCAN, relaxed it at 0 K within its space group, and searched its primitive cell for a lower electronic or magnetic state. Its Fermi surface is in r²SCAN, PBEsol, LAK (the meta-GGA of Lebeda, Aschebrock and Kümmel) and HSE06, all from that structure and any moments, with no further search. Spin–orbit coupling is left out unless it's named. The interpolated bands were cut into sheets at a row of energies, for a thermal mean at 295 K, and Chambers's formula was summed over the electrons' semiclassical orbits on them, without magnetic breakdown. Except in any section on phonons, the scattering isn't calculated. Every state is assumed to have either the same mean free path λ or the same relaxation time, whose size then cancels from the weak-field Hall coefficient.", "definitions": "The Hall tensor R is that of E = (R B) × J, and is negative for electrons. Its mean is a third of its trace. The Hall density is 1/|eR|, from that mean, and counts the carriers only for a single round pocket. ρλ is the resistivity times an equal path, and its mean is that of the mean conductivity. The Hall mobility is the size of the mean R over the mean resistivity, so in an anisotropic metal it mixes directions. It's left out where the anisotropy is extreme, or puts it above the mobility for every choice of axes. The ballistic conductance is per area of the named plane. x lies along a, y in the plane of a and b, and z at right angles to both.", "tests": "Our tests, as shares of a Hall tensor's largest component (or of 0.5e-10 m³/C, if that is more), for assumed scattering: in the main method, finer meshes and sheets moved about 4,000 metals' tensors at 0 K by a median 0.3%, about one in 100 by over 10%, and the worst by 56%. Our own sum over the triangles stands in for the orbits where the usual sheets failed, where ρλ differs over tenfold between directions, or where the tensors at 0 and 295 K lie very far apart. In PBEsol, VASP with BoltzTraP2 repeated 131 cells of up to 8 atoms within a median 2.5% for equal paths and 5% for equal times, though a tenth were over about 20% off, and the worst 73%. The finer settings moved the mean transverse magnetoresistance at 100 T nm by a median 0.3% of itself and up to 20%, where it's over 0.001%. HSE06's k-mesh is twice as coarse as the others', and neither it nor the phonons' meshes were tested.", "lab_check": "Our Hall coefficients missed their lab check, which was fixed beforehand for equal paths. In 15 nonmagnetic compounds at room temperature, two of them silicides and none an aluminide, the main method's differed from the measured ones by a median 59%, with one sign wrong, and 5 of 14 elements' signs were wrong too. For equal times the compounds' differed by 57%, with no sign wrong. With the phonons' own scattering they differed by 39%, with no sign wrong, in the 14 that gave a value. Most of the measurements are of films or were read off figures, and three doubtful ones were left out. Other studies of three of our worst misses, which we looked for only afterwards, differ from those used by up to tenfold and lie nearer to ours, so these figures may overstate our errors up to twofold.", "series": ["The Be–Ti system: Hall coefficients", "Crystals in Pm-3m with 1 Be and 1 X in the primitive cell: Hall coefficients", "Crystals in Pm-3m with 1 Ti and 1 X in the primitive cell: Hall coefficients"], "doubts": ["Some of these results are doubtful; see the notes after them."], "with_the_phonons'_scattering": {"method": "The linearised Boltzmann equation was solved at 295 K, at each functional's own 0 K lattice and without spin–orbit coupling, with harmonic phonons and their couplings from density-functional perturbation theory. It leaves out thermal expansion, anharmonicity, defects and all other scattering. The mean free path is ρλ over the resistivity, averaged over three axes.", "by_method": {"r²SCAN": {"Hall_coefficient_1e-10_m3_C": 12.8, "resistivity_uohm_cm": 22.0, "mean_free_path_nm": 13.5, "Hall_mobility_cm2_V_s": 58.0, "cell_lengths_A": [2.928, 2.928, 2.928]}, "PBEsol": {"Hall_coefficient_1e-10_m3_C": 17.5, "resistivity_uohm_cm": 23.4, "mean_free_path_nm": 14.3, "Hall_mobility_cm2_V_s": 75.0, "cell_lengths_A": [2.906, 2.906, 2.906]}, "RPBE": {"Hall_coefficient_1e-10_m3_C": 14.0, "resistivity_uohm_cm": 24.1, "mean_free_path_nm": 13.2, "Hall_mobility_cm2_V_s": 58.0, "cell_lengths_A": [2.957, 2.957, 2.957]}}, "the_resistivity's_lab_check": "This method missed its lab check. At room temperature the main method differed from the measured phonon-limited resistivities of 10 compounds by a factor of 1.6 on average (7 too low). Studies of one compound can differ by 70%. It differed from 16 less certain values, most of which include defects' resistance, by a factor of 1.9 on average (15 too low)."}, "Hall_coefficient_at_295_K_for_assumed_scattering_1e-10_m3_C": {"r²SCAN": {"equal_mean_free_paths": 14.4, "equal_relaxation_times": 6.8}, "PBEsol": {"equal_mean_free_paths": 16.6, "equal_relaxation_times": 5.33}, "LAK": {"equal_mean_free_paths": 13.1, "equal_relaxation_times": 7.95}, "HSE06": {"equal_mean_free_paths": 18.2, "equal_relaxation_times": 14.7}}, "its_mean_for_equal_paths": {"sign": "All 4 methods with a value have it positive, though they share that assumption.", "range_across_methods_1e-10_m3_C": 5.1, "as_percent_of_their_mean_size": 33.0}, "from_that_mean": {"r²SCAN": {"sign": "as of holes", "Hall_density_1e22_per_cm3": 0.433, "Hall_density_per_atom": 0.0543, "Hall_mobility_for_each_nm_of_path_cm2_V_s": 4.83}, "PBEsol": {"sign": "as of holes", "Hall_density_1e22_per_cm3": 0.375, "Hall_density_per_atom": 0.0471, "Hall_mobility_for_each_nm_of_path_cm2_V_s": 5.07}, "LAK": {"sign": "as of holes", "Hall_density_1e22_per_cm3": 0.476, "Hall_density_per_atom": 0.0597, "Hall_mobility_for_each_nm_of_path_cm2_V_s": 4.49}, "HSE06": {"sign": "as of holes", "Hall_density_1e22_per_cm3": 0.343, "Hall_density_per_atom": 0.0431, "Hall_mobility_for_each_nm_of_path_cm2_V_s": 5.76}}, "by_band_in_r²SCAN_for_equal_paths": {"about": "The bands near the Fermi level, upwards in energy, but for those with next to no part. Two that a screw axis sticks together on a face of the zone count as one.", "bands": [{"percent_of_the_conductivity": 64.4, "part_of_the_mean_Hall_coefficient_1e-10_m3_C": 22.3}, {"percent_of_the_conductivity": 35.6, "part_of_the_mean_Hall_coefficient_1e-10_m3_C": -7.89}]}, "magnetoresistance": {"about": "The rise of the resistivity in a field, in % and to no finer than 0.001, for equal paths. It depends only on the field times the path. A mean is over fields and currents along x, y and z. These values have no lab check.", "transverse_mean": {"r²SCAN": {"100 T nm": 1.7, "1000 T nm": 82.0}, "PBEsol": {"100 T nm": 2.1, "1000 T nm": 92.0}, "LAK": {"100 T nm": 1.5, "1000 T nm": 77.0}, "HSE06": {"100 T nm": 1.8, "1000 T nm": 90.0}}, "longitudinal_mean": {"r²SCAN": {"100 T nm": 1.1, "1000 T nm": 23.0}, "PBEsol": {"100 T nm": 1.5, "1000 T nm": 24.0}, "LAK": {"100 T nm": 0.85, "1000 T nm": 22.0}, "HSE06": {"100 T nm": 1.1, "1000 T nm": 25.0}}}, "Fermi_surface": {"r²SCAN": {"rho_lambda_1e-16_ohm_m2": 29.9, "mean_speed_1e5_m_s": 3.64, "ballistic_conductance_1e15_S_m2": {"(001)": 0.248, "(110)": 0.25, "(111)": 0.251}}, "PBEsol": {"rho_lambda_1e-16_ohm_m2": 32.8, "mean_speed_1e5_m_s": 3.43, "ballistic_conductance_1e15_S_m2": {"(001)": 0.225, "(110)": 0.228, "(111)": 0.228}}, "LAK": {"rho_lambda_1e-16_ohm_m2": 29.2, "mean_speed_1e5_m_s": 3.69, "ballistic_conductance_1e15_S_m2": {"(001)": 0.254, "(110)": 0.255, "(111)": 0.256}}, "HSE06": {"rho_lambda_1e-16_ohm_m2": 31.6, "mean_speed_1e5_m_s": 4.5, "ballistic_conductance_1e15_S_m2": {"(001)": 0.235, "(110)": 0.236, "(111)": 0.237}}}, "at_0_K": {"Hall_coefficient_1e-10_m3_C": {"r²SCAN": {"equal_mean_free_paths": 14.5, "equal_relaxation_times": 6.99}}, "largest_change_of_a_component_with_finer_meshes_and_sheets_in_r²SCAN": {"equal_mean_free_paths": {"1e-10_m3_C": 0.032, "percent_of_the_largest_component": 0.2}, "equal_relaxation_times": {"1e-10_m3_C": 0.013, "percent_of_the_largest_component": 0.2}}}, "copper_calculated_likewise": {"Hall_coefficient_at_295_K_1e-10_m3_C": {"with_the_phonons'_scattering": {"r²SCAN": -0.399, "PBEsol": -0.389, "RPBE": -0.477}, "equal_mean_free_paths": {"r²SCAN": -0.357, "PBEsol": -0.358, "LAK": -0.35, "HSE06": -0.375}, "equal_relaxation_times": {"r²SCAN": -0.452, "PBEsol": -0.453, "LAK": -0.444, "HSE06": -0.472}}, "transverse_magnetoresistance_at_100_T_nm_percent": {"r²SCAN": 0.027, "PBEsol": 0.027, "LAK": 0.027, "HSE06": 0.028}}, "structure_in_r²SCAN": {"conventional_cell": {"lengths_A": [2.928, 2.928, 2.928], "angles_deg": [90.0, 90.0, 90.0]}, "primitive_vectors_A": [[2.928, 0.0, 0.0], [0.0, 2.928, 0.0], [0.0, 0.0, 2.928]], "fractional_sites": [["Ti", 0.0, 0.0, 0.0], ["Be", 0.5, 0.5, 0.5]]}, "notes_on_the_results": {"doubts": ["In HSE06 the program warned that its bands' small overlap may be far off, and that it may really have a gap.", "In HSE06 the program warned of a possible lower state, with a gap or unpaired spins, though true metals can get that warning too. None was searched for."]}, "run_times": ["r²SCAN relaxation of the crystal, with a search for lower electronic states, in our DFT code (2 atoms): 15 s on 32 vCPUs (Intel Xeon).", "r²SCAN Fermi sheets at 295 K, with their orbits in a magnetic field, in our DFT code (2 atoms): 69 s on 16 vCPUs (Intel Xeon).", "r²SCAN Fermi sheets at 0 K, with their orbits in a magnetic field, in our DFT code, 2 runs (2 atoms): 7 to 19 s each on 16 vCPUs (AMD EPYC, Intel Xeon).", "PBEsol Fermi sheets at 295 K, with their orbits in a magnetic field, in our DFT code (2 atoms): 31 s on 16 vCPUs (AMD EPYC).", "LAK Fermi sheets at 295 K, with their orbits in a magnetic field, in our DFT code (2 atoms): 42 s on 16 vCPUs (Intel Xeon).", "HSE06 Fermi sheets at 295 K, with their orbits in a magnetic field, in our DFT code (2 atoms): 81 s on 16 vCPUs (Intel Xeon).", "r²SCAN phonons and their Hall coefficient, in our DFT code (2 atoms): 303 s on 32 vCPUs (Intel Xeon).", "PBEsol relaxation of the crystal, with a search for lower electronic states, in our DFT code (2 atoms): 13 s on 32 vCPUs (Intel Xeon).", "PBEsol phonons and their Hall coefficient, in our DFT code (2 atoms): 138 s on 32 vCPUs (AMD EPYC).", "RPBE relaxation of the crystal, with a search for lower electronic states, in our DFT code (2 atoms): 23 s on 32 vCPUs (Intel Xeon).", "RPBE phonons and their Hall coefficient, in our DFT code (2 atoms): 223 s on 32 vCPUs (Intel Xeon)."]}